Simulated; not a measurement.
{"formula": "WO3", "space_group": "P-42_1m", "property": "core-level shift in X-ray photoemission", "of": {"line": "W 4f", "reference": "tungsten, in space group 229"}, "method": {"name": "r²SCAN without spin–orbit coupling, with a core electron taken out of one atom in a supercell of 64 atoms, and the valence electrons relaxed (ΔSCF). Our own script subtracts the reference crystal's result", "program": "VASP 6.6.1, with our DFT code and pydefect 0.10.1 for a charged supercell's images", "known_error": "In our tests on 16 lines of oxides with a gap, 11 shifts were 0.4 to 1.5 eV above the measured ones, by 1.1 on average, and the others, which were Ti's and those of the narrow-gap Bi₂O₂Se, were up to 0.8 below them."}, "notes": ["The hole leaves the supercell charged. The screening part includes a correction of +0.42 eV for its periodic images, with the electrons' permittivity of 4.6 to 5.5 that our DFT code gives in r²SCAN.", "Counted from the valence band's top, as the known error's measurements of such crystals are too, a shift tells as much of that top as of the atom's charge. Counted from the Fermi level, as most spectra are, the line would lie higher by up to that top's real distance from the conduction band. The top is r²SCAN's, whose error differs between kinds of state, so a small shift between two crystals with unlike tops may be the functional's.", "A positive shift is a higher binding energy than the reference's. The initial-state part is from the level's depth in the ground state, and the screening part is positive where the hole is screened less well than in the reference. Satellites, vibrations and surfaces are left out.", "The level's depth is from the crystal's own cell, and the screening part from two runs of the supercell with the same settings, with the hole and without. There the hole's atom is a species of its own, and the others may have softer PAW files.", "The reference was calculated at its measured structure.", "The remaining notes are on the crystal's structure and ground state.", "The gap in r²SCAN is typically 20 to 30% too narrow, by our tests."], "values": {"binding_energy_from_the_valence_band_top_eV": 33.35, "binding_energy_shift_eV": 1.95, "initial_state_part_eV": 0.47, "screening_part_eV": 1.48, "counted_from": "the valence band's top", "reference_counted_from": "the Fermi level"}, "structure": {"cell": {"a": 7.563, "c": 3.901}, "sites": [["W", "4e", 0.2309, 0.7309, 0.0599], ["O", "4e", 0.2437, 0.7437, 0.5093], ["O", "8f", 0.0057, 0.2509, 0.005]], "relaxed_in": "r²SCAN", "starting_structure": "a calculated one from the Materials Project"}, "ground_state": {"method": "r²SCAN", "program": "our DFT code", "energy_above_hull_meV_per_atom": 0, "magnetic_order": "none"}, "run_times": {"this_property": ["Our DFT code, r²SCAN DFPT permittivity and Born charges with their ground state (16 atoms, 80 k-points, further k-points of its own for the field's response): 43 s on 16 vCPUs (AMD EPYC).", "pydefect, image-charge correction: 1 s on 4 vCPUs (AMD EPYC).", "Its runs, timed or not, include those on its reference."]}}